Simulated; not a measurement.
{"formula": "SiO2", "space_group": "Fd-3m", "property": "point defect", "of": {"defect": "Si vacancy"}, "method": {"name": "r²SCAN supercell at one k-point, searched from several starting structures in PBEsol, corrected for its size, and set against HSE06's band edges", "program": "VASP 6.6.1, with our DFT code for the band edges and the permittivity, and pydefect 0.10.1 for the correction", "known_error": "This sort of defect wasn't checked systematically, but donors' levels deeper than 0.1 eV were 0.4 eV from measured ones on average, and anion vacancies' 0.6 eV; formation energies were 0.5 eV off for Schottky and Frenkel pairs, nearly all in halides, and a like calculation of neutral oxygen vacancies was 0.8 eV off."}, "notes": ["Each charge's spin was chosen at a k-point that splits degenerate levels, and in PBEsol unless another came close there, so a higher one may be the true one. Only the nearest neighbours are listed, so longer bonds may be left out.", "The remaining notes are on the crystal's structure and ground state.", "The gap in r²SCAN is typically 20 to 30% too narrow, by our tests."], "caution": "Some of these results are doubtful; see the notes after them.", "values": {"stable_charges": null, "transition_levels": null, "formation_energy_with_fermi_level_at_valence_band_top_eV": null, "formation_energy_with_fermi_level_in_mid_gap_eV": null}, "structure": {"origin_choice": 2, "cell": {"a": 7.401}, "sites": [["Si", "8a", 0.125, 0.125, 0.125], ["O", "16c", 0, 0, 0]], "relaxed_in": "r²SCAN", "starting_structure": "a calculated one from the Materials Project"}, "ground_state": {"method": "r²SCAN", "program": "our DFT code", "energy_above_hull_meV_per_atom": 25, "magnetic_order": "none"}, "notes_on_the_results": {"notes": ["Charges from +4 to −4 were calculated, in a supercell of 48 atoms whose images lie 10.5 Å apart. There, at one mean-value k-point, away from Γ, VASP relaxed 52 defect structures with PBEsol, and then, with r²SCAN, the best at each charge that the defect held. A relaxation stops, often at its first step in the second functional, once it is predicted to gain under 4 meV more in the first or 8 meV in the second, and that gain is counted. One that runs out of steps may have up to 50 meV left. The size correction (after Kumagai and Oba) uses a static permittivity of 3.6.", "The band edges are HSE06's, by our DFT code, 7.2 eV apart. Aligned by the mean electrostatic potential, HSE06's valence-band top lies 0.88 eV below r²SCAN's, and its conduction-band bottom 0.23 eV above r²SCAN's, whose gap is 6.05 eV with the supercell's settings. Unless it is said below, a deep level stays put while those edges move, so its depth changes by that edge's shift.", "The defect's levels aren't settled, since at a charge of −2 a run didn't finish or didn't settle, and at a charge of +4 the whole cell rearranged. Started from the same rearrangement, the perfect supercell falls by 0.21 eV in PBEsol, so at the search's rough settings the crystal itself isn't stable.", "The study goes on without counting those runs of the defect, so none of the numbers below is settled. That leaves no calculated state at a charge of +4 and −2, though one there may be stable. It may lie far lower, so any formation energy below may be far too high, and any charge beyond those that were calculated is a guess. Started from the distortion around one of the defect's states, the perfect supercell falls by 0.21 eV in PBEsol, and each state's energy may hold a gain of that kind. As the Fermi level rises through the gap, the defect's charge goes from +2 to +1, then 0, then −1, then −3. (+2/+1) lies 0.41 eV above the valence-band top and 6.75 eV below the conduction-band bottom. (+1/0) lies 2.00 eV above the valence-band top and 5.16 eV below the conduction-band bottom. (0/−1) lies 3.27 eV above the valence-band top and 3.89 eV below the conduction-band bottom. (−1/−3) isn't settled: at a charge of −2, a state that holds its hole may be missing. The charge of −1 may not be stable at all, since the state at a charge of −2 may lie lower.", "At a charge of −4, one O atom nearby moves 1.5 Å, and then has 1 Si at 1.54 Å, while 7 other O atoms move 0.7 to 1.4 Å. At a charge of −1, with three unpaired electrons and 88% of the atoms' spin on four O, one O atom nearby moves 1.0 Å, and then has 1 Si at 1.62 Å, while 6 other O atoms move 0.5 to 1.0 Å. At a charge of 0, with two unpaired electrons and 89% of the atoms' spin on four O, one O atom nearby moves 1.1 Å, and then has 1 Si at 1.65 Å, while 4 other O atoms move 0.6 to 1.0 Å. At a charge of +1, with one unpaired electron and 86% of the atoms' spin on one O, one O atom nearby moves 2.3 Å, into the empty site, and then has 2 O at 1.46 Å. At a charge of +2, with two unpaired electrons and 66% of the atoms' spin on two O, one O atom nearby moves 2.7 Å, into the empty site, and then has 2 O at 1.38 Å. At a charge of −3 the defect has the trapped hole. 88% of its orbital is on one O, with 7% on another O nearby. The first O's bond to Si, of 1.54 Å, lengthens by 0.08 Å.", "Formation energy, not settled: 9.33 eV with the Fermi level in mid-gap (7.22 eV at the valence-band top and 1.32 eV at the conduction-band bottom), under the conditions of growth that favour the defect most, with a chemical potential, counted from the element at 0 K, of −6.79 eV for Si, in equilibrium with O₂ gas at 1000 K and 1 bar. Under the conditions that favour it least, it costs 6.79 eV more.", "At a charge of 0 the defect can capture an electron from the conduction-band bottom, which frees 3.89 eV. Its luminescence isn't settled, since its levels aren't, so these numbers are only for information. The atoms then move, by 6.0 amu^½ Å in mass-weighted distance, and give 0.93 eV to phonons, so the emission peaks at 2.96 eV. Of that relaxation, 0.43 eV is the correction for the cell's size, mostly for the ions' polarisation beyond it. The motion and its forces are only those within the cell. By the forces that set off that motion, the phonons' mean energy is 83 meV, and so the Huang–Rhys factor is 11. That makes the band 0.65 eV wide at half its height in the cold, and 0.68 eV at 300 K. The two states' parabolas cross 2.4 eV up, which is the classical barrier to capture without light. Any error in HSE06's gap passes into these energies.", "At a charge of +4, +2, +1, 0 and −2 at least one starting structure didn't settle, or rearranged the whole cell, and is left out. At a charge of −2 or above, the vacancy's holes can bond the anions around it in many ways. So further starting structures brought those anions together, or moved one towards the empty site. The most promising new structures, if any, were also relaxed in r²SCAN, and count where it finds them clearly lower. A still lower one isn't ruled out.", "These further numbers aren't settled. A state at a charge of +4 isn't counted, since the whole cell rearranged. If it is counted, then by r²SCAN's own states, at +4, +3, +2, +1, 0, −1, −3 and −4, without the trapped one, (−1/−3) lies 1.65 eV below the conduction-band bottom, and the uncounted state at a charge of +4 misses being stable by 4.45 eV. A carrier in a wide orbital is counted from its band edge there, and moves with it from r²SCAN to HSE06. The energy of so spread a hole depends on the cell. At its one k-point, the perfect crystal's highest filled level lies 0.06 eV below the valence-band top. A rearranged cell's energy may include the 0.21 eV that the perfect supercell gains too.", "The remaining notes are on the crystal's structure and ground state.", "The crystal lies 25 meV per atom above another structure of this formula, a measured one (COD 9005017) in space group P3_221."]}, "run_times": {"this_property": ["Our DFT code, r²SCAN single point (6 atoms, 5×5×5 k-mesh): 5 s on 4 vCPUs (AMD EPYC).", "Our DFT code, HSE06 single point (6 atoms, 4×4×4 k-mesh): 6 s on 16 vCPUs (AMD EPYC).", "Our DFT code, r²SCAN single point with band energies (6 atoms, 6×6×6 k-mesh, bands at 4 k-points): 8 s on 4 vCPUs (Intel Xeon).", "Our DFT code, r²SCAN DFPT Γ-point phonons, permittivity and Born charges with their ground state (6 atoms, 5×5×5 k-mesh, further k-points of its own for the field's response): 15 s on 4 vCPUs (AMD EPYC).", "pydefect, finite-size charge corrections, 59 runs: 1 to 4 s each on 4 vCPUs, summing to 2.2 min.", "Its runs, timed or not, include those on the perfect crystal, and any on an element, but not those behind its hull of competing phases."]}}